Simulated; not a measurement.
{"formula": "K2AgSb", "space_group": "Cmcm", "property": "large polarons", "method": {"name": "r²SCAN+rVV10, by Fröhlich's model and Feynman's solution of it, from the band masses, the Born charges and the vibrations at Γ, with the response to a field in r²SCAN", "program": "dft", "known_error": "In our tests on six simple semiconductors and halides, the electrons' coupling lay within 20% of the value that follows from measurements in five (listed by Devreese, arXiv:cond-mat/0004497) and was half of it in CuCl (whose measured phonon we took from memory), and holes, edges of d or f bands and compounds of Pb, Bi or Po weren't tested."}, "notes": ["Spin–orbit coupling is left out. Where an edge is made of the levels of Sb, other than s levels, it can change that carrier's mass severalfold, and the other values change with the mass.", "Masses are in electron masses, at the polar phonons' energy from each band edge, and α is the Fröhlich coupling. The model leaves out short-range forces, which can trap a carrier whatever its α.", "Here k is in the reciprocal vectors of the cell that is given.", "The remaining notes are on the crystal's structure and ground state.", "The gap in r²SCAN+rVV10 is typically 20 to 30% too narrow, by our tests."], "caution": "Some of these results are doubtful; see the notes after them.", "values": {"electron_frohlich_coupling": 1.19, "electron_polaron_binding_meV": 18, "electron_polaron_mass_m_e": 0.5, "hole_frohlich_coupling": 2.11, "hole_polaron_binding_meV": 33, "hole_polaron_mass_m_e": 2.3, "mean_longitudinal_polar_phonon_meV": 15}, "structure": {"cell": {"a": 10.384, "b": 8.283, "c": 6.199}, "sites": [["K", "8g", 0.1719, 0.3526, 0.25], ["Ag", "4a", 0, 0, 0], ["Sb", "4c", 0, 0.7338, 0.25]], "relaxed_in": "r²SCAN+rVV10", "starting_structure": "a measured one from the Crystallography Open Database"}, "ground_state": {"method": "r²SCAN+rVV10", "program": "dft", "energy_above_hull_meV_per_atom": 0, "magnetic_order": "none"}, "notes_on_the_results": {"notes": ["ε∞ is 6.57 and ε₀ is 10.4, and 1/ε∞ − 1/ε₀, as a mean over directions, is 0.0565. The longitudinal polar modes that screen most lie between 12 and 22 meV.", "Electrons, at Γ: the conductivity mass is 0.39, and α uses ⟨√m⟩² = 0.46. Summed over the polar modes, α is 1.19, and with a mean phonon of 15 meV the length √(ħ/2mω) is 23.4 Å. The polaron is bound by 18.4 meV, and its mass is 0.50. With the band's anisotropy, the coupling is taken to add to the polaron's mass as α = 1.34 would in a round band. By direction and band, the masses run from about 0.20 to 0.97 or more, so one mass stands for them only roughly.", "Holes, at the zone-boundary point k = (1, 0, 0): the conductivity mass is 1.5, and α uses ⟨√m⟩² = 1.5. Summed over the polar modes, α is 2.11, and with a mean phonon of 15 meV the length √(ħ/2mω) is 12.8 Å. The polaron is bound by 32.9 meV, and its mass is 2.3.", "With so narrow a calculated gap, ε∞ and a light band's mass can be far off, and the polarons' values with them.", "The remaining notes are on the crystal's structure and ground state.", "The crystal's relaxation began in space group C222_1 with 8 atoms in the primitive cell, and ended within 0.03 Å of the higher symmetry of space group Cmcm."]}, "run_times": {"this_property": ["r²SCAN+rVV10 finite-difference Γ-point phonons with their ground state (8 atoms, 72 k-points): 39 s on 16 vCPUs (AMD EPYC).", "r²SCAN DFPT permittivity and Born charges with their ground state (8 atoms, 72 k-points, 480-point k-mesh for the density and further k-points of its own for the field's response): 76 s on 16 vCPUs (AMD EPYC).", "r²SCAN+rVV10 single point with band energies, 2 runs (8 atoms, 36 k-points, bands at 56 k-points): 17 to 18 s each on 4 vCPUs (AMD EPYC).", "Together these used 33 vCPU-minutes."]}}